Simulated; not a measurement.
{"formula": "BiO(IO3)", "space_group": "Pca2_1", "property": "refractive index and optical absorption", "method": {"name": "r²SCAN+rVV10 by independent particles, moved to HSE06's gap, without excitons, local fields, phonons or spin–orbit coupling", "program": "dft", "known_error": "In our tests on 54 crystals with direct gaps over 1.2 eV, it missed the refractive index measured below the gap by 3% on average, while Abbe numbers were about a quarter too high, and absorption near the edge was often only half the measured."}, "notes": ["Local fields would lower the index and the absorption most for light polarised perpendicular to its layers. In our tests on four layered semiconductors, that index less the one within the layers was 0.2 to 0.6 too high, so a large birefringence may be half the real one, and a small one many times too small or of the wrong sign. If p, d or f levels of Bi and I form a band edge, spin–orbit coupling mixes them, which can brighten a weak or forbidden transition, though not one that parity forbids, and can shrink the spread between polarisations.", "The onsets share the error of HSE06's gap. In our tests on 56 compounds of Tl, Pb or Bi, HSE06 without spin–orbit coupling missed the measured gap by 0.5 eV on average, and was usually too wide.", "Coordinates of k are in the reciprocal axes of the conventional cell.", "The remaining notes are on the crystal's structure and ground state.", "Without spin–orbit coupling, a wide gap in r²SCAN+rVV10 of an oxide of Bi is typically within about 10% of the measured edge of absorption.", "With spin–orbit coupling a gap in r²SCAN+rVV10 is usually too narrow, so it needn't be nearer the real one than the gap without."], "caution": "Some of these results are doubtful; see the notes after them.", "structure": {"cell": {"a": 5.621, "b": 11.016, "c": 5.702}, "sites": [["Bi", "4a", 0.016, 0.1102, 0], ["I", "4a", 0.0021, 0.368, 0.4776], ["O", "4a", 0.1177, 0.2189, 0.3859], ["O", "4a", 0.1531, 0.7017, 0.227], ["O", "4a", 0.2398, 0.001, 0.7359], ["O", "4a", 0.2418, 0.4315, 0.1342]], "relaxed_in": "r²SCAN+rVV10", "starting_structure": "a measured one from the Crystallography Open Database"}, "values": {"refractive_index_at_long_wavelengths": 2.28, "electronic_permittivity": 5.2, "refractive_index_at_589_nm": 2.36, "refractive_index_at_589_nm_by_polarisation": {"along a": 2.4, "along b": 2.3, "along c": 2.39}, "birefringence_at_long_wavelengths": 0.084, "birefringence_at_589_nm": 0.095, "abbe_number": 21, "onset_of_direct_absorption_at_1_per_μm_eV": 3.86, "onset_above_band_gap_eV": 0.32, "onset_of_direct_absorption_at_10_per_μm_eV": 4.51, "direct_absorption_at_589_nm_per_μm": 0, "efficiency_of_an_ideal_solar_cell_0.5_μm_thick_by_direct_absorption_percent": 0.1}, "ground_state": {"method": "r²SCAN+rVV10", "program": "dft", "energy_above_hull_meV_per_atom": 0, "magnetic_order": "none"}, "notes_on_the_results": {"notes": ["Every transition is moved up by 0.79 eV, which makes the least direct gap 3.81 eV, as in HSE06. The band gap in HSE06 is 3.54 eV, and without phonons nothing is absorbed between the two.", "The transition across r²SCAN+rVV10's least direct gap, at a point near k = (0.06, 0.5, 0), is weak: its Kane energy 2|p|²/m is 0.69 eV, as a mean over polarisations (0.00 along a, 2.1 along b and 0.00 along c). The first transition at that point whose mean Kane energy is 1 eV or more lies 1.06 eV higher.", "Some polarisation reaches 1 per μm at 3.81 eV, and at 4.28 eV all of them do, a spread of 0.47 eV. By axis, it is first reached at 4.08 eV along a, 3.81 eV along b and 4.28 eV along c.", "Up to 11 eV, the mean ε₂, smoothed, has a peak of 7.5 at 5.6 eV.", "Spin–orbit coupling, which is left out, narrows the least direct gap by 0.26 eV, and may move the onsets by as much."]}, "run_times": {"this_property": ["HSE06 single point with band energies (24 atoms, 24 k-points, bands at 7 k-points): 87 s on 16 vCPUs (Intel Xeon).", "r²SCAN+rVV10 single point with independent-particle optics, 2 runs (24 atoms, 48 k-points): 45 s (1 k-point for the optics, 39 empty bands) and 5.8 min (75 empty bands) on 4 vCPUs (AMD EPYC).", "Together these used 49 vCPU-minutes."]}}